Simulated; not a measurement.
{"series": "Guests put into the same voids of amorphous TaB₂, in which only the guest changes", "guest": "Si", "host": "amorphous TaB₂", "what": "One extra Si atom, put in turn into each cell's roomiest void and the roomiest that lies 4.5 Å or more from that, and the lowest way that was found out of the place in which it comes to rest. That can be the site of a host atom, which it has pushed away. These are single hops, often uphill or with neighbours moving too, and not a path across the film.", "method": "Plane-wave PAW DFT in our DFT code, in neutral cells at the host's own lattice, with a Gaussian smearing of 0.1 eV and no vibrational terms. r²SCAN relaxed the atoms to about 0.025 eV/Å, and ran climbing-image elastic bands to 0.06, at the one k-point (¼, ¼, ¼) and without the program's default test that a top has only one unstable direction. Its energies are single points with a search for lower electronic states, on a shifted 2×2×2 mesh, with a smooth cutoff centred on 510 eV, and are extrapolated to no smearing. PBEsol and RPBE have the same structures, scaled to the host's volume in that functional, with no relaxation or search of their own, so a very low barrier can come out negative. They start from r²SCAN's state, or for a foreign guest from V to Ni afresh, with a moment on it.", "search": "The learned potential PET-MAD-S 1.6 let the guest fall, up to six times, to any lower state that it found within 2 Å or behind a barrier under 0.3 eV. It then pulled it in up to 16 directions until it rested in a well 2 Å or more away, and relaxed up to six of those paths. r²SCAN ran up to four of the lowest. From r²SCAN's start, another learned potential then made bands to up to 32 points around the guest, and r²SCAN ran up to three of the lowest. Where r²SCAN met a lower start, both searches proposed again from there, for up to six rounds in all. r²SCAN's lowest band from the last start that moves the guest 1.8 Å or more is given, with any that ends in a well preferred. In 1 of the voids a like guest's result pointed to a much lower path or site, so its path, or its whole structure with this guest in its place, was tried too, with more rounds from any lower start. ", "definitions": "The solution energy is the cell's with the guest, less the host's and that of an atom of the guest's element. Where the host relaxed to a lower state once the guest was taken out, that state is the reference (host_settled_by_eV). The barrier is the path's top over its start, and the top over the element is the sum of those two. Any settling of the glass along the path counts in its top and end. An element's reference is its crystal, relaxed in each functional: diamond-type Si. A rate is (kT/h) exp(−barrier/kT), with that prefactor assumed, for a guest that is already at the start. It ignores the hop back, and so is no rate of diffusion. Neighbours lie within 0.45 Å of the sum of the two covalent radii. Charges and volumes are Bader's, and are null where the program warned of unstable basins at or beside the guest, and for Be, whose charges proved erratic. Moments are Hirshfeld's, and in a host that is otherwise no magnet a small one on the cell alone may be an artefact. atoms_near lists those within 3.6 Å of the guest, by their x, y and z from it in Å. band is at the one k-point, and gives each image's distance of the guest from its start in Å, and its energy in eV. Of the other bands, an unfinished one was usually stopped as too high, so its top is no saddle, and one to no well ends under 0.05 eV below its top. band's_warnings are the program's own codes. estimated_change_at_a_relaxed_volume_eV comes from the pressures and the bulk modulus, and isn't included in any value.", "lab_check": "This missed its check. It rests on three loose measurements of Cu's activation energy, with a mark of 25% on average. The last probably includes the energy of solution, and our mean top over the element is 58% under it. We found no value that we could use for amorphous Ta–N, Ta–Si–N, Ti–Si–N, W–N or a carbide. In 32 scored cases in metallic glasses the same barrier was on average 53% off, and too low in all. So these single hops' barriers and rates shouldn't be taken for those of long-range diffusion. No solution energy was checked.", "known_errors": "Sites differ, so in nitrides and carbides a case's mean solution energy has a standard error of about 0.24 eV (34% of its typical size), and its mean barrier one of 0.23 eV (18%). In other hosts those are 0.16 eV (26%) and 0.18 eV (16%). A missed path leaves a barrier too high, and a missed site leaves a solution energy too high and usually its barrier too low. A settling of the glass that no run exposed counts as binding, and leaves a solution energy too low. The later rounds of the search lowered the first round's top by over 0.1 eV in 161 of 791 voids. In 5% of hops the motion across the top is chiefly the host's, so the barrier of the guest's own step may differ. In 15 cases, a search twice as hard from another seed moved 90 solution energies by a mean of 0.24 eV (31% of their mean size): 22 down and 14 up by over 0.1 eV, and at worst by 2.0. It moved 88 barriers by a mean of 0.29 eV (22% of their mean size): 22 down and 24 up by over 0.1 eV, and at worst by 2.5. It moved those 15 cases' mean barriers by a mean of 0.16 eV (12% of their mean size). Going from the one k-point to the mesh moved 1309 barriers of voids and vacancies by a mean of 0.05 eV (5% of their mean size), and a 3×3×3 mesh then moved 16 voids' barriers by a mean of 0.02 eV (1% of their mean size). VASP's r²SCAN, on the same structures, differed from 23 barriers by a mean of 0.005 eV (0.5% of their mean size). The test of a top's order left 13 voids' barriers unchanged, 12 of them in metallic glasses. Three more, in trial cells of nitrides, gave no comparison, as the repeat found a lower start. No larger cell was tried.", "the_host": {"cells": "3 periodic cells with no surface, chosen from four or five for a low energy and no strong Bragg peak, though so small a cell can be partly ordered or demixed. Learned potentials quenched them from the melt (NEP89, under 1 GPa, at about 40 K/ps). The learned PET-MAD-S 1.6 annealed each briefly and kept whichever of 520 or more local disturbances, swaps of unlike atoms among them, lowered it, and r²SCAN relaxed it to about zero stress. Such a glass can still settle further, and a deposited film can be more porous, less pure or crystalline.", "atoms_in_a_cell": {"B": 80, "Ta": 40}, "in_r²SCAN_without_spin": {"density_g_cm3": 11.28, "one_cell's_rough_bulk_modulus_GPa": 250, "states_at_the_Fermi_level_per_eV_and_atom": 0.24, "mean_Bader_charges_e": {"B": -0.72, "Ta": 1.44}}}, "over_the_voids": {"solution_energy_eV": {"count": 6, "r²SCAN's_range": [-0.47], "r²SCAN's_standard_error": 0.31, "methods'_agreement_beyond_0.05_eV": {"on_each_member's_sign": {"agree": 6, "disagree": 0}, "on_each_pair's_order": {"agree": 13, "disagree": 0, "too_close_to_tell": 2}}}, "barrier_eV": {"count": 6, "r²SCAN's_range": [0.8, 2.69], "r²SCAN's_standard_error": 0.31, "methods'_agreement_beyond_0.05_eV": {"on_each_member's_sign": {"agree": 6, "disagree": 0}, "on_each_pair's_order": {"agree": 14, "disagree": 1}}}, "top_over_the_element_eV": {"count": 6, "r²SCAN's_range": [1.8, 3.25], "r²SCAN's_standard_error": 0.24, "methods'_agreement_beyond_0.05_eV": {"on_each_member's_sign": {"agree": 6, "disagree": 0}, "on_each_pair's_order": {"agree": 14, "disagree": 0, "too_close_to_tell": 1}}}}, "voids": [{"cell": 1, "took_the_site_of_a_host_atom": "B", "solution_energy_eV": {"r²SCAN": 1.13, "PBEsol": 0.66, "RPBE": 0.97}, "barrier_eV": {"r²SCAN": 2.12, "PBEsol": 2.04, "RPBE": 2.02}, "top_over_the_element_eV": {"r²SCAN": 3.25, "PBEsol": 2.7, "RPBE": 2.99}, "end_over_start_eV": {"r²SCAN": 1.8, "PBEsol": 1.8, "RPBE": 1.72}, "log10_of_the_hop's_rate_per_s": {"100 °C": {"r²SCAN": -15.8, "PBEsol": -14.7, "RPBE": -14.3, "spread": 1.5}, "400 °C": {"r²SCAN": -2.7, "PBEsol": -2.1, "RPBE": -1.9, "spread": 0.8}}, "in_r²SCAN": {"start's_distance_from_the_void_Å": 1.9, "at_the_start": {"neighbours": {"B": {"count": 1, "shortest_Å": 1.99, "mean_Å": 1.99}, "Ta": {"count": 6, "shortest_Å": 2.45, "mean_Å": 2.64}}, "charge_e": -0.14, "volume_Å³": 13.7, "moment_μB": 0.0, "atoms_near": "B -0.71 1.44 1.17; Ta 0.80 -2.30 0.29; Ta -1.34 1.73 -1.19; Ta -0.68 -1.02 -2.25; Ta 2.34 0.00 -1.23; Ta -0.92 -0.81 2.40; B -2.34 1.00 1.08; B 0.46 1.19 2.45; B 0.65 1.10 -2.49; B 2.62 -0.93 0.89; B 1.16 2.33 -1.42; Ta -2.62 -1.46 0.12; B 2.98 0.76 0.85; B -0.99 -2.99 -0.94; B -0.06 2.81 1.90; B -2.89 -0.25 -1.75; B 2.00 -2.24 -1.75"}, "host_atoms_displaced_over_1_Å_at_the_start": {"B": 1}, "rise_in_the_cell's_pressure_on_insertion_GPa": 2.49, "estimated_change_at_a_relaxed_volume_eV": {"solution_energy": -0.08, "barrier": -0.04}, "at_the_top": {"neighbours": {"B": {"count": 1, "shortest_Å": 2.27, "mean_Å": 2.27}, "Ta": {"count": 5, "shortest_Å": 2.35, "mean_Å": 2.59}}, "charge_e": -0.21, "volume_Å³": 14.4, "moment_μB": 0.0}, "moving_most_across_the_top": "the guest", "at_the_end": {"neighbours": {"B": {"count": 3, "shortest_Å": 2.08, "mean_Å": 2.1}, "Ta": {"count": 5, "shortest_Å": 2.37, "mean_Å": 2.63}}, "charge_e": 0.26, "volume_Å³": 12.7, "moment_μB": 0.0}, "jump_Å": 1.99, "neighbours_left_behind": 3, "other_atoms_that_moved_over_1_Å": ["B 1.5", "Ta 1.1"], "band": [[0.0, 0.0], [0.0, 0.22], [0.1, 0.39], [0.1, 0.22], [0.3], [0.8, 1.55], [1.3], [1.7, 1.68], [2.0, 1.54]], "other_bands'_tops_eV": ["3.57", "3.06 (unfinished)", "3.88 (unfinished)"], "moved_with_spin": false, "rise_in_the_cell's_pressure_from_start_to_top_GPa": 0.47}}, {"cell": 1, "solution_energy_eV": {"PBEsol": 1.25, "RPBE": 1.7}, "barrier_eV": {"PBEsol": 1.16, "RPBE": 0.9}, "top_over_the_element_eV": {"PBEsol": 2.41, "RPBE": 2.6}, "end_over_start_eV": {"PBEsol": 0.63, "RPBE": 0.35}, "log10_of_the_hop's_rate_per_s": {"100 °C": {"r²SCAN": -0.1, "PBEsol": -2.8, "RPBE": 0.7, "spread": 3.5}, "400 °C": {"r²SCAN": 6.0, "PBEsol": 4.5, "RPBE": 6.4, "spread": 1.9}}, "in_r²SCAN": {"start's_distance_from_the_void_Å": 1.0, "at_the_start": {"neighbours": {"B": {"count": 6, "shortest_Å": 1.99, "mean_Å": 2.11}, "Ta": {"count": 5, "shortest_Å": 2.61, "mean_Å": 2.83}}, "charge_e": 1.81, "volume_Å³": 7.0, "moment_μB": 0.0, "atoms_near": "B 1.56 -0.85 0.91; B -1.39 -0.25 1.45; B 0.38 0.13 -1.99; B 0.44 1.85 -0.83; B 0.04 -1.39 1.64; B -2.37 -0.13 -0.03; Ta -1.28 2.10 0.86; B -1.90 -1.19 -1.37; Ta 2.46 0.24 -1.06; Ta 1.63 1.86 1.28; Ta -1.63 1.16 -2.04; B -0.73 -2.54 -1.32; Ta -2.03 -2.41 0.60; B 1.37 -1.07 -2.73; Ta 1.08 -3.16 0.10; B 3.12 -0.24 1.27; B -1.74 0.78 2.84; B 2.99 -1.67 0.22; B 1.89 2.85 -0.62; B -0.70 3.32 -1.21"}, "host_atoms_displaced_over_1_Å_at_the_start": {"B": 2}, "rise_in_the_cell's_pressure_on_insertion_GPa": 1.23, "estimated_change_at_a_relaxed_volume_eV": {"solution_energy": -0.02, "barrier": -0.09}, "at_the_top": {"neighbours": {"B": {"count": 4, "shortest_Å": 1.9, "mean_Å": 1.96}, "Ta": {"count": 4, "shortest_Å": 2.38, "mean_Å": 2.69}}, "charge_e": 1.45, "volume_Å³": 8.0, "moment_μB": 0.0}, "moving_most_across_the_top": "the guest", "at_the_end": {"neighbours": {"B": {"count": 5, "shortest_Å": 2.0, "mean_Å": 2.11}, "Ta": {"count": 5, "shortest_Å": 2.5, "mean_Å": 2.62}}, "charge_e": 0.98, "volume_Å³": 8.7, "moment_μB": 0.0}, "jump_Å": 2.36, "neighbours_left_behind": 6, "other_atoms_that_moved_over_1_Å": ["B 1.2", "B 1.1"], "band": [[0.0, 0.0], [0.2, 0.17], [0.5, 0.74], [0.9, 0.96], [1.2, 0.93], [1.6, 0.88], [1.9, 0.56], [2.1, 0.38], [2.3, 0.32], [2.4, 0.28]], "other_bands'_tops_eV": ["0.96", "0.96", "1.64 (unfinished)", "1.66 (unfinished)", "1.79 (unfinished)"], "moved_with_spin": false, "rise_in_the_cell's_pressure_from_start_to_top_GPa": 1.58}}, {"cell": 2, "took_the_site_of_a_host_atom": "B", "doubts": ["Some of these results are doubtful; see the notes after them."], "solution_energy_eV": {"r²SCAN": 0.71, "PBEsol": 0.52, "RPBE": 0.63}, "barrier_eV": {"r²SCAN": 1.09, "PBEsol": 1.02, "RPBE": 0.98}, "top_over_the_element_eV": {"r²SCAN": 1.8, "PBEsol": 1.55, "RPBE": 1.61}, "end_over_start_eV": {"r²SCAN": 0.95, "PBEsol": 0.91, "RPBE": 0.88}, "log10_of_the_hop's_rate_per_s": {"100 °C": {"r²SCAN": -1.8, "PBEsol": -0.9, "RPBE": -0.3, "spread": 1.5}, "400 °C": {"r²SCAN": 5.0, "PBEsol": 5.5, "RPBE": 5.8, "spread": 0.8}}, "in_r²SCAN": {"start's_distance_from_the_void_Å": 1.9, "at_the_start": {"neighbours": {"B": {"count": 2, "shortest_Å": 2.14, "mean_Å": 2.24}, "Ta": {"count": 6, "shortest_Å": 2.5, "mean_Å": 2.6}}, "charge_e": -0.29, "volume_Å³": 14.0, "moment_μB": 0.0}, "host_atoms_displaced_over_1_Å_at_the_start": {"B": 5}, "rise_in_the_cell's_pressure_on_insertion_GPa": 3.47, "estimated_change_at_a_relaxed_volume_eV": {"solution_energy": -0.19, "barrier": -0.07}, "at_the_top": {"neighbours": {"B": {"count": 3, "shortest_Å": 2.05, "mean_Å": 2.2}, "Ta": {"count": 5, "shortest_Å": 2.56, "mean_Å": 2.74}}, "charge_e": 0.26, "volume_Å³": 14.3, "moment_μB": 0.0}, "moving_most_across_the_top": "the guest", "at_the_end": {"neighbours": {"B": {"count": 2, "shortest_Å": 2.02, "mean_Å": 2.1}, "Ta": {"count": 6, "shortest_Å": 2.49, "mean_Å": 2.74}}, "charge_e": 0.3, "volume_Å³": 12.9, "moment_μB": 0.0}, "jump_Å": 2.34, "neighbours_left_behind": 5, "other_atoms_that_moved_over_1_Å": ["B 1.8"], "band": [[0.0, 0.0], [0.0, 0.24], [0.2, 0.25], [1.1, 0.54], [1.8], [2.2, 0.8], [2.3, 0.72]], "other_bands'_tops_eV": ["2.13", "2.45 (unfinished)"], "moved_with_spin": false, "rise_in_the_cell's_pressure_from_start_to_top_GPa": 0.64}, "notes_on_the_results": {"doubts": ["The guest was still finding lower places when its search ended, so fewer ways out of the last were tried."]}}, {"cell": 2, "took_the_site_of_a_host_atom": "B", "solution_energy_eV": {"r²SCAN": -0.47, "PBEsol": -1.05, "RPBE": -0.54}, "barrier_eV": {"r²SCAN": 2.69, "PBEsol": 2.87, "RPBE": 2.57}, "top_over_the_element_eV": {"r²SCAN": 2.21, "PBEsol": 1.82, "RPBE": 2.03}, "end_over_start_eV": {"r²SCAN": 2.55, "PBEsol": 3.05, "RPBE": 2.54}, "log10_of_the_hop's_rate_per_s": {"100 °C": {"r²SCAN": -23.4, "PBEsol": -25.9, "RPBE": -21.8, "spread": 4.1}, "400 °C": {"r²SCAN": -7.0, "PBEsol": -8.3, "RPBE": -6.1, "spread": 2.2}}, "host_settled_by_eV": {"r²SCAN": 0.15}, "in_r²SCAN": {"start's_distance_from_the_void_Å": 1.7, "at_the_start": {"neighbours": {"B": {"count": 3, "shortest_Å": 2.06, "mean_Å": 2.19}, "Ta": {"count": 7, "shortest_Å": 2.58, "mean_Å": 2.75}}, "charge_e": 0.4, "volume_Å³": 11.5, "moment_μB": 0.0, "atoms_near": "B -0.21 1.67 -1.19; B 0.92 0.72 1.80; B -0.21 -2.11 1.04; Ta 0.84 -2.01 -1.37; Ta 1.84 -1.30 1.28; Ta -2.33 1.13 0.37; B -0.58 2.61 0.32; B -0.41 1.79 2.02; Ta -1.27 -0.01 -2.43; Ta -0.95 -0.46 2.63; Ta 1.59 2.38 0.06; B 2.71 -0.91 -0.85; B -2.75 -1.02 -0.54; B 2.90 0.70 -0.37; Ta 1.70 0.67 -2.40; B -2.61 -1.10 1.20; B -1.87 -2.19 -1.61; B 0.88 -3.36 0.62; B -1.67 -2.52 1.92"}, "host_atoms_displaced_over_1_Å_at_the_start": {"B": 10}, "rise_in_the_cell's_pressure_on_insertion_GPa": 0.98, "estimated_change_at_a_relaxed_volume_eV": {"solution_energy": -0.05, "barrier": -0.18}, "at_the_top": {"neighbours": {"B": {"count": 4, "shortest_Å": 1.94, "mean_Å": 2.08}, "Ta": {"count": 5, "shortest_Å": 2.45, "mean_Å": 2.67}}, "charge_e": 1.12, "volume_Å³": 9.4, "moment_μB": 0.0, "atoms_near": "B -0.39 0.98 -1.63; B 1.87 -0.59 -0.18; B -0.54 1.91 0.83; B -0.33 0.52 2.16; Ta -0.80 -2.06 1.06; B -1.56 1.91 -0.71; Ta -2.20 -0.45 -1.31; Ta 1.89 1.25 1.29; Ta 1.80 1.00 -1.72; B -0.04 -0.01 -2.93; B 2.35 -1.23 1.32; Ta -2.55 0.88 1.38; Ta 0.49 3.13 -0.93; Ta 1.96 -2.81 -0.30; B -3.08 -1.38 0.70; B 2.80 -0.90 -1.81; B -1.02 2.39 2.39; B -2.38 -2.64 -0.45"}, "moving_most_across_the_top": "the guest", "at_the_end": {"neighbours": {"B": {"count": 4, "shortest_Å": 1.85, "mean_Å": 2.03}, "Ta": {"count": 6, "shortest_Å": 2.48, "mean_Å": 2.72}}, "charge_e": 1.41, "volume_Å³": 8.3, "moment_μB": 0.0}, "jump_Å": 2.54, "neighbours_left_behind": 6, "other_atoms_that_moved_over_1_Å": ["B 1.9", "B 1.1"], "band": [[0.0, 0.0], [0.1, 1.13], [0.2, 0.73], [1.0, 2.5], [2.2, 2.86], [2.5, 2.54], [2.5, 2.72]], "band's_warnings": ["neb_end_point"], "other_bands'_tops_eV": ["2.95", "2.96", "3.03 (unfinished)", "3.36 (unfinished)", "3.51 (unfinished)"], "moved_with_spin": false, "rise_in_the_cell's_pressure_from_start_to_top_GPa": 1.82}}, {"cell": 3, "solution_energy_eV": {"r²SCAN": 1.02, "PBEsol": 0.5}, "barrier_eV": {"r²SCAN": 0.8, "RPBE": 0.75}, "top_over_the_element_eV": {"r²SCAN": 1.82, "PBEsol": 1.35, "RPBE": 1.6}, "end_over_start_eV": {"r²SCAN": 0.28, "PBEsol": 0.47, "RPBE": 0.34}, "log10_of_the_hop's_rate_per_s": {"100 °C": {"r²SCAN": 2.0, "PBEsol": 1.3, "RPBE": 2.8, "spread": 1.5}, "400 °C": {"r²SCAN": 7.1, "PBEsol": 6.7, "RPBE": 7.5, "spread": 0.8}}, "in_r²SCAN": {"start's_distance_from_the_void_Å": 0.8, "at_the_start": {"neighbours": {"B": {"count": 3, "shortest_Å": 2.03, "mean_Å": 2.14}, "Ta": {"count": 5, "shortest_Å": 2.4, "mean_Å": 2.68}}, "charge_e": 0.53, "volume_Å³": 11.1, "moment_μB": 0.0}, "host_atoms_displaced_over_1_Å_at_the_start": {}, "rise_in_the_cell's_pressure_on_insertion_GPa": 1.91, "estimated_change_at_a_relaxed_volume_eV": {"solution_energy": -0.05, "barrier": -0.05}, "at_the_top": {"neighbours": {"B": {"count": 3, "shortest_Å": 2.03, "mean_Å": 2.13}, "Ta": {"count": 5, "shortest_Å": 2.43, "mean_Å": 2.76}}, "charge_e": 0.48, "volume_Å³": 12.2, "moment_μB": 0.0}, "moving_most_across_the_top": "B, 2.1 Å from the guest", "at_the_end": {"neighbours": {"B": {"count": 4, "shortest_Å": 1.91, "mean_Å": 2.0}, "Ta": {"count": 4, "shortest_Å": 2.44, "mean_Å": 2.76}}, "charge_e": 1.34, "volume_Å³": 9.7, "moment_μB": 0.0}, "jump_Å": 2.47, "neighbours_left_behind": 5, "other_atoms_that_moved_over_1_Å": ["B 1.9", "B 1.5"], "band": [[0.0, 0.0], [0.2, 0.32], [0.5, 0.74], [0.7, 0.82], [0.9, 0.46], [1.4, 0.34], [1.5, 0.48], [1.6, 0.24], [1.7, 0.07], [2.1, 0.32], [2.5, 0.35]], "band's_warnings": ["neb_end_point"], "other_bands'_tops_eV": ["1.58 (unfinished)", "1.64 (unfinished)", "1.85 (unfinished)"], "moved_with_spin": false, "rise_in_the_cell's_pressure_from_start_to_top_GPa": 0.7}}, {"cell": 3, "solution_energy_eV": {"r²SCAN": 0.74, "PBEsol": 0.13, "RPBE": 0.63}, "barrier_eV": {"r²SCAN": 1.94, "PBEsol": 1.94, "RPBE": 1.84}, "top_over_the_element_eV": {"r²SCAN": 2.68, "PBEsol": 2.07, "RPBE": 2.47}, "end_over_start_eV": {"r²SCAN": 1.61, "PBEsol": 1.97, "RPBE": 1.56}, "log10_of_the_hop's_rate_per_s": {"100 °C": {"r²SCAN": -13.3, "PBEsol": -13.4, "RPBE": -11.9, "spread": 1.5}, "400 °C": {"r²SCAN": -1.4, "PBEsol": -1.4, "RPBE": -0.6, "spread": 0.8}}, "in_r²SCAN": {"start's_distance_from_the_void_Å": 0.8, "at_the_start": {"neighbours": {"B": {"count": 4, "shortest_Å": 2.01, "mean_Å": 2.13}, "Ta": {"count": 5, "shortest_Å": 2.55, "mean_Å": 2.74}}, "charge_e": 1.02, "volume_Å³": 9.6, "moment_μB": 0.0}, "host_atoms_displaced_over_1_Å_at_the_start": {"B": 2}, "rise_in_the_cell's_pressure_on_insertion_GPa": 1.46, "estimated_change_at_a_relaxed_volume_eV": {"solution_energy": -0.03, "barrier": -0.04}, "at_the_top": {"neighbours": {"B": {"count": 4, "shortest_Å": 2.03, "mean_Å": 2.08}, "Ta": {"count": 4, "shortest_Å": 2.48, "mean_Å": 2.68}}, "charge_e": 1.08, "volume_Å³": 9.3, "moment_μB": 0.0}, "moving_most_across_the_top": "the guest", "at_the_end": {"neighbours": {"B": {"count": 3, "shortest_Å": 1.91, "mean_Å": 1.96}, "Ta": {"count": 5, "shortest_Å": 2.49, "mean_Å": 2.66}}, "charge_e": 1.09, "volume_Å³": 9.2, "moment_μB": 0.0}, "jump_Å": 2.92, "neighbours_left_behind": 7, "other_atoms_that_moved_over_1_Å": ["B 3.1", "B 1.2"], "band": [[0.0, 0.0], [0.1, 0.61], [0.1, 1.12], [0.2, 1.83], [0.7, 1.93], [1.6, 1.62], [1.7, 1.64], [1.9, 1.72], [2.3, 1.66], [2.9, 1.47], [2.9, 1.55]], "band's_warnings": ["neb_end_point"], "other_bands'_tops_eV": ["2.46", "3.00", "3.62 (unfinished)", "3.66 (unfinished)"], "moved_with_spin": false, "rise_in_the_cell's_pressure_from_start_to_top_GPa": 0.7}}], "run_times": ["a search for paths on the learned potential PET-MAD-S 1.6 (121 atoms): 4,536 s on 16 vCPUs (Intel Xeon).", "r²SCAN relaxations and elastic bands in our DFT code, for a guest in a void, 26 runs (121 atoms): 18 to 107 s each on one H100.", "searches for saddles and their ends with a learned potential, and not DFT, 14 runs (121 atoms): 51 to 247 s each on one shared H100.", "searches for lower electronic states, and single points in r²SCAN, PBEsol and RPBE, in our DFT code, 7 runs (120 to 121 atoms): 26 to 76 s each on one H100.", "a search for paths on the learned potential PET-MAD-S 1.6, 5 runs (121 atoms): 1,584 to 4,297 s each on 4 vCPUs (AMD EPYC, Intel Xeon).", "r²SCAN relaxation of an element's crystal in our DFT code (2 atoms): 6 s on 8 vCPUs (AMD EPYC).", "PBEsol relaxation of an element's crystal in our DFT code (2 atoms): 5 s on 8 vCPUs (AMD EPYC).", "RPBE relaxation of an element's crystal in our DFT code (2 atoms): 6 s on 8 vCPUs (AMD EPYC).", "searches for lower electronic states, and single points in r²SCAN, PBEsol and RPBE, in our DFT code, 3 runs (120 atoms): 27 to 29 s each on one H200."]}